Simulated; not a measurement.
{"formula": "C16H11NOS", "space_group": "Cc", "property": "Bader charges", "method": {"name": "r²SCAN+rVV10, with Bader's analysis of the density", "program": "our DFT code", "known_error": "In our tests on over 100 crystals, our DFT code's and VASP's mean charges of an element differed by 0.01 e in the median, and by about 0.3 e at most, in perchlorates, where our DFT code's match a calculation with all the electrons."}, "notes": ["Sites are numbered by element in the order of the structure's list, and are given only where an element's atoms differ by 0.05 e or more.", "A Bader charge is not an oxidation state: in a salt it's usually smaller, and in an alloy it also counts how the atoms share the space.", "Our own script averages the atoms' charges, and gives any maximum of the density on a bond between two like atoms of a non-metal or metalloid to those atoms.", "The remaining notes are on the crystal's structure and ground state.", "In a crystal of molecules, the gap in r²SCAN+rVV10 was typically 35 to 45% narrower than by G₀W₀ in our tests."], "values": {"mean_charges_e": {"C": 0.1, "H": 0.07, "O": -1.18, "N": -1.29, "S": 0.17}, "charges_of_unlike_sites_e": {"C1": 1.01, "C2": -0.04, "C3": -0.05, "C4": -0.01, "C5": -0.17, "C6": 0.53, "C7": -0.03, "C8": -0.05, "C9": 0.0, "C10": 0.0, "C11": 0.5, "C12": -0.04, "C13": -0.04, "C14": -0.03, "C15": -0.03, "C16": -0.04, "H1": 0.06, "H2": 0.1, "H3": 0.07, "H4": 0.07, "H5": 0.09, "H6": 0.06, "H7": 0.06, "H8": 0.09, "H9": 0.07, "H10": 0.05, "H11": 0.05}, "mean_basin_volumes_Å3": {"C": 10.5, "H": 6.5, "O": 17.1, "N": 15.2, "S": 25.2}}, "structure": {"cell": {"a": 12.74, "b": 11.252, "c": 9.339, "beta": 116.03}, "sites": [["C", "4a", 0, 0.0313, 0], ["C", "4a", 0.0285, 0.3543, 0.8936], ["C", "4a", 0.0591, 0.4392, 0.0137], ["C", "4a", 0.0835, 0.0365, 0.1674], ["C", "4a", 0.1146, 0.298, 0.864], ["C", "4a", 0.1237, 0.0645, 0.7714], ["C", "4a", 0.1273, 0.1467, 0.2295], ["C", "4a", 0.1762, 0.4655, 0.1071], ["C", "4a", 0.2089, 0.1591, 0.3892], ["C", "4a", 0.2322, 0.3246, 0.9575], ["C", "4a", 0.2432, 0.053, 0.4822], ["C", "4a", 0.2621, 0.4072, 0.0797], ["C", "4a", 0.2559, 0.2696, 0.46], ["C", "4a", 0.3242, 0.0617, 0.6436], ["C", "4a", 0.3353, 0.275, 0.6175], ["C", "4a", 0.37, 0.1703, 0.7092], ["H", "4a", -0.0084, 0.4831, 0.0354], ["H", "4a", 0.0979, 0.2245, 0.1532], ["H", "4a", 0.201, 0.4687, 0.7012], ["H", "4a", 0.2275, 0.3496, 0.3882], ["H", "4a", 0.2994, 0.2821, 0.9345], ["H", "4a", 0.3535, 0.4273, 0.153], ["H", "4a", 0.3485, 0.0189, 0.2135], ["H", "4a", 0.3707, 0.3591, 0.6742], ["H", "4a", 0.433, 0.1762, 0.8335], ["H", "4a", 0.4377, 0.1699, 0.3226], ["H", "4a", 0.4765, 0.3805, 0.4417], ["O", "4a", 0.4574, 0.4407, 0.9254], ["N", "4a", 0.1998, 0.0558, 0.9212], ["S", "4a", 0.0646, 0.2055, 0.6929]], "relaxed_in": "r²SCAN+rVV10", "starting_structure": "a measured one from the Crystallography Open Database"}, "ground_state": {"method": "r²SCAN+rVV10", "program": "our DFT code", "energy_above_hull_meV_per_atom": 219, "magnetic_order": "none"}, "notes_on_the_results": {"notes": ["The remaining notes are on the crystal's structure and ground state.", "Its volume ends 7% smaller than in the measured structure from which it began. The calculation leaves out thermal and zero-point expansion."]}, "run_times": {"this_property": ["Our DFT code, r²SCAN+rVV10 single point with Bader charges (60 atoms, 72 k-points): 37 s on 16 vCPUs (AMD EPYC)."]}}